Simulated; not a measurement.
{"formula": "ScZr3C2Te2", "space_group": "P3m1", "property": "Bader charges", "method": {"name": "r²SCAN, with Bader's analysis of the density", "program": "our DFT code", "known_error": "In our tests on over 100 crystals, our DFT code's and VASP's mean charges of an element differed by 0.01 e in the median, and by about 0.3 e at most, in perchlorates, where our DFT code's match a calculation with all the electrons."}, "notes": ["Sites are numbered by element in the order of the structure's list, and are given only where an element's atoms differ by 0.05 e or more.", "A Bader charge is not an oxidation state: in a salt it's usually smaller, and in an alloy it also counts how the atoms share the space.", "Our own script averages the atoms' charges, and gives any maximum of the density on a bond between two like atoms of a non-metal or metalloid to those atoms.", "Electrons between the atoms, as in an electride, count as an atom's unless the density has a maximum there.", "The values leave out spin–orbit coupling."], "values": {"mean_charges_e": {"Sc": 1.63, "Zr": 1.71, "C": -2.22, "Te": -1.16}, "charges_of_unlike_sites_e": {"Zr1": 1.71, "Zr2": 1.69, "Zr3": 1.74}, "mean_basin_volumes_Å3": {"Sc": 10.7, "Zr": 13.7, "C": 17.0, "Te": 29.9}}, "structure": {"cell": {"a": 3.558, "c": 13.28}, "sites": [["Sc", "1a", 0, 0, 0], ["Zr", "1a", 0, 0, 0.3199], ["Zr", "1b", "1/3", "2/3", 0.4983], ["Zr", "1b", "1/3", "2/3", 0.8216], ["C", "1c", "2/3", "1/3", 0.4089], ["C", "1c", "2/3", "1/3", 0.9088], ["Te", "1a", 0, 0, 0.6597], ["Te", "1b", "1/3", "2/3", 0.1606]], "relaxed_in": "r²SCAN", "starting_structure": "a calculated one from the Open Quantum Materials Database"}, "ground_state": {"method": "r²SCAN", "program": "our DFT code", "energy_above_hull_meV_per_atom": 95, "magnetic_order": "none"}, "run_times": {"this_property": ["Our DFT code, r²SCAN single point with Bader charges (8 atoms, 784 k-points): 28 s on 4 vCPUs (AMD EPYC)."]}}